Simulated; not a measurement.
{"material": "amorphous Zn₈₀Al₁₅In₅ oxide", "nominal_atomic_percent": {"Al": 7.14, "In": 2.38, "O": 52.38, "Zn": 38.1}, "how_its_cells_were_made": "The learned potential PET-MAD-S 1.6 cooled 6 melts of about 102 atoms (starting temperature 2300 to 2700 K) at 50 to 60 K/ps, with its pressure corrected to DFT's, to 45% of their starting temperature, and then to 300 K in a few ps. VASP, in r²SCAN+rVV10 without spin, then relaxed each glass's atoms and volume at 0 K. Springs kept the hot anions from pairing. So fast a quench leaves more disorder than a real glass has, and the composition may really crystallise or unmix.", "cell": "Number 5 of 6. One cell's values scatter about the glass's.", "atoms_in_the_cell": {"Al": 6, "In": 2, "O": 50, "Zn": 38}, "structure": {"method": "A learned potential's quench, last relaxed in r²SCAN+rVV10 by our DFT code.", "cubic_cell_side_angstrom": 10.574, "positions_angstrom": {"Al": [[9.88, 6.01, 6.72], [3.41, 2.78, 5.33], [4.95, 2.98, 2.56], [2.89, 10.41, 4.63], [10.06, 4.54, 2.23], [7.02, 7.95, 3.07]], "In": [[9.63, 9.32, 1.33], [7.38, 4.04, 10.56]], "O": [[1.77, 9.33, 5.33], [4.33, 9.44, 4.15], [7.25, 3.97, 5.6], [0.43, 0.17, 0.49], [7.22, 8.6, 4.69], [6.19, 0.2, 10.0], [6.51, 5.99, 0.42], [9.01, 4.84, 3.6], [6.56, 0.82, 4.4], [5.51, 9.74, 7.26], [2.73, 7.54, 7.33], [5.1, 7.98, 9.63], [8.32, 0.07, 2.18], [8.64, 7.61, 2.45], [10.1, 4.28, 6.47], [5.41, 1.95, 7.38], [3.62, 4.05, 1.96], [10.53, 2.88, 2.25], [2.25, 0.78, 3.31], [9.81, 1.55, 4.88], [2.53, 10.56, 8.47], [9.3, 5.08, 0.72], [1.15, 7.86, 10.21], [0.46, 1.95, 7.54], [0.68, 8.56, 2.44], [6.09, 8.87, 1.85], [6.38, 3.92, 2.13], [6.01, 6.51, 3.44], [8.19, 1.27, 7.18], [3.47, 2.31, 9.76], [0.9, 3.32, 10.11], [8.35, 2.21, 0.06], [3.27, 9.95, 0.73], [0.02, 6.86, 5.38], [5.94, 4.34, 8.92], [8.58, 4.25, 8.78], [0.85, 5.68, 2.47], [5.26, 1.44, 1.76], [1.89, 3.35, 4.62], [3.28, 5.38, 9.64], [4.77, 3.05, 4.31], [3.29, 1.09, 5.77], [3.59, 6.99, 1.89], [8.24, 6.47, 7.01], [5.44, 6.5, 6.96], [10.35, 9.43, 7.68], [3.24, 3.84, 6.8], [0.12, 6.26, 8.31], [3.12, 6.2, 4.65], [8.58, 8.37, 10.27]], "Zn": [[6.75, 0.75, 8.25], [9.98, 8.05, 8.91], [0.79, 1.96, 3.7], [4.37, 8.38, 0.82], [9.9, 0.44, 6.72], [1.66, 7.14, 1.4], [5.14, 6.03, 9.48], [8.26, 6.71, 0.73], [5.5, 10.47, 2.88], [4.2, 7.51, 3.71], [6.28, 2.31, 5.66], [9.22, 2.72, 7.93], [6.92, 7.27, 5.98], [7.16, 4.86, 7.44], [2.7, 3.9, 0.2], [1.72, 1.82, 8.97], [3.84, 5.67, 6.38], [10.18, 7.05, 3.56], [9.12, 3.46, 5.02], [6.7, 8.91, 10.19], [7.18, 1.04, 0.95], [4.41, 3.34, 8.38], [2.02, 6.59, 8.91], [10.3, 4.76, 9.55], [10.24, 2.02, 0.55], [1.82, 7.42, 5.46], [4.36, 0.84, 0.05], [1.76, 10.16, 1.97], [1.62, 9.36, 7.23], [1.21, 3.45, 6.53], [5.1, 5.63, 1.77], [2.39, 4.84, 3.37], [7.05, 4.82, 3.79], [4.56, 8.15, 7.75], [1.8, 9.66, 9.99], [6.01, 9.9, 5.47], [4.09, 0.54, 7.49], [8.42, 0.74, 3.93]]}}, "density": {"method": "The volume that VASP's r²SCAN+rVV10 gave after the learned potential's quench.", "known_error": "It was 4% from the measured density (root mean square) in 45 oxide glasses and dense films.", "g_per_cm3": 5.16}, "thermal_conductivity": {"method": "Calculated by the harmonic theory of Allen and Feldman, in r²SCAN+rVV10 without spin, by our plane-wave PAW DFT code. That relaxed the cell's atoms again at its volume, to 0.003 eV/Å, and found its force constants by perturbation theory, at 500 eV and Γ. They were interpolated to 4×4×4 wavevectors, with the long-ranged forces of the Born charges. A mode's diffusivity sums its couplings to the others by the heat flux, and we gave that sum's delta function a Gaussian's standard deviation of 1.1 meV, which is four spacings of the lower half of the modes. The modes have Bose–Einstein statistics, and the structure is frozen at every temperature. Anharmonicity, the long free paths of sound waves, any electrons' heat and a film's interfaces are left out.", "known_error": "It usually reads low, and it failed its check on films. For about 55 bulk oxide glasses at room temperature, it gave a median 0.8 of the measured value, and 0.65 to 1.1 for eight in ten. About a quarter of those were measured as diffusivities, which we multiplied by our own heat capacities. For 19 oxide and nitride films the median was 0.8 too, but that range was 0.5 to 1.6, and it predicted the changes between one laboratory's films no better than assuming none. In–Zn and In–Ga–Zn oxides read 0.45 to 0.75, and no oxide of Hf or Zr could be checked. Other temperatures are nearly unchecked, and the cold values can be much lower still, as Si₃N₄'s was at 100 K.", "at_300_k_w_per_m_k": 0.708, "along_x_y_and_z_at_300_k_w_per_m_k": [0.717, 0.703, 0.705], "by_temperature_w_per_m_k": {"100 K": 0.437, "150 K": 0.549, "200 K": 0.623, "250 K": 0.674, "300 K": 0.708, "400 K": 0.75, "500 K": 0.773, "600 K": 0.786}}, "dielectric_response": {"method": "Perturbation theory in r²SCAN+rVV10 by our DFT code, on a shifted 2×2×2 mesh, with the ions' part from the harmonic modes at Γ. One soft mode can dominate that part in a cell.", "known_error": "These weren't themselves checked against measurements. In 356 oxide cells both constants were a median 2% above those of a method in VASP, whose static constant erred by about 25% against measured oxides. That one was 1.6 to 1.8 times too high for five of nine films with much La or Zr, and only 0.4 to 0.6 of the four highest measured constants, those of Nb₂O₅, SrTa₂O₆, LaLuO₃ and a bismuth borate.", "electronic_dielectric_constant": 3.93, "static_dielectric_constant": 12.2, "mean_born_charges_e": {"Al": 2.64, "In": 3.06, "O": -2.01, "Zn": 2.06}}, "run_times": ["r²SCAN+rVV10 relaxation, perturbation theory with a field and Allen–Feldman sums in our DFT code (96 atoms): 504 s on 16 vCPUs (AMD EPYC)."]}